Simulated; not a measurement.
{"formula": "NaY2BiO6", "space_group": "R3", "property": "relaxed structure and formation energy", "method": {"name": "r²SCAN", "program": "dft", "known_error": "On oxides and halides in our tests, it missed measured formation enthalpies by 0.07 eV per atom and volumes by 1% on average. Its competing phases and elements may have used any of our builds. Put on one zero, their energies agreed within 0.13 meV per atom in nine of ten, but about one magnetic run in fifty ended in another state."}, "notes": ["A learned potential took the relaxation's first steps, and DFT finished it. No distortion of lower symmetry was looked for, except any that an order of spins or orbitals brings, so the crystal may be unstable against one.", "The values with spin–orbit coupling rest on a further run, with no atom moved. All the others leave it out. In our tests on four compounds of Pb, formation energies lay 0.12 eV per atom below measured enthalpies on average without the coupling, and 0.03 below with it.", "The hull is built from a list of measured and predicted phases of these elements, in the same method. Most of those were relaxed by a learned potential and then loosely by DFT, which in a few left the potential's cell as it was.", "In our tests the cohesive energies of 22 transition metals missed by 0.4 eV per atom on average, and a compound carries its elements' errors in proportion.", "Without spin–orbit coupling, which lowers free atoms of Tl, Pb, Bi and Po, the cohesive energy is too high.", "A label such as Y1 counts that element's sites, in the structure's order.", "The formation energy is relative to bcc Na, hcp Y (ferromagnetic in r²SCAN, unlike the real metal; the moments lower that metal by about 40 meV per Y atom), rhombohedral Bi and O₂ molecules.", "Our list of phases has no other structure of this formula, so none was compared.", "The gap in r²SCAN is typically 20 to 30% too narrow, by our tests."], "values": {"formation_energy_eV_per_atom": -2.543, "energy_above_hull_meV_per_atom": 62, "cohesive_energy_eV_per_atom": 5.41, "band_gap_eV": 2.41, "gap_is_direct": false, "least_direct_gap_eV": 2.59, "density_g_per_cm3": 5.83, "volume_Å3_per_atom": 14.41, "magnetic_order": "none", "formation_energy_with_spin_orbit_eV_per_atom": -2.498, "band_gap_with_spin_orbit_eV": 2.44, "least_direct_gap_with_spin_orbit_eV": 2.6, "dimensions_of_bonding": 3, "is_polar": true, "nearest_neighbours_Å": {"Bi–O": 2.1, "Y–O": 2.2, "Na–O": 2.31}, "neighbours": {"Na": "6 O (3 at 2.31 and 3 at 2.58 Å) [NaO₆ octahedron, uneven bonds, angles 76 to 108°]", "Y1": "6 O (3 at 2.20 and 3 at 2.38 Å) [YO₆ octahedron, angles 77 to 105°]", "Y2": "6 O (3 at 2.27 and 3 at 2.34 Å) [YO₆ octahedron, angles 72 to 104°]", "Bi": "6 O (3 at 2.10 and 3 at 2.14 Å) [BiO₆ octahedron, angles 80 to 100°]", "O1": "1 Bi at 2.10 Å, 2 Y at 2.27 and 2.38 Å and 1 Na at 2.58 Å", "O2": "1 Bi at 2.14 Å, 2 Y at 2.20 and 2.34 Å and 1 Na at 2.31 Å"}, "shortest_distances_of_other_pairs_Å": {"Y–Bi": 3.14, "Na–Y": 3.35}, "lowest_mixture_of_other_formulas": [{"formula": "Y3BiO7", "space_group": "P-1", "share_of_atoms": 0.733, "formation_energy_eV_per_atom": -2.997, "structure_is_by_analogy": true}, {"formula": "Na3BiO4", "space_group": "P2/c", "share_of_atoms": 0.267, "formation_energy_eV_per_atom": -1.527, "structure_is_from": "the Materials Project"}], "energy_above_that_mixture_meV_per_atom": 62}, "structure": {"cell": {"a": 5.729, "c": 15.207}, "sites": [["Na", "3a", 0, 0, 0], ["Y", "3a", 0, 0, 0.2203], ["Y", "3a", 0, 0, 0.7239], ["Bi", "3a", 0, 0, 0.5175], ["O", "9b", 0.0034, 0.3609, 0.7862], ["O", "9b", 0.0644, 0.6844, 0.2782]], "relaxed_in": "r²SCAN", "before_relaxation": {"source": "a calculated one from the Alexandria database", "space_group": "R3", "cell": {"a": 5.8, "c": 15.482}, "sites": [["Na", "3a", 0, 0, 0], ["Y", "3a", 0, 0, 0.2217], ["Y", "3a", 0, 0, 0.7258], ["Bi", "3a", 0, 0, 0.5206], ["O", "9b", 0.0055, 0.3579, 0.7896], ["O", "9b", 0.0675, 0.6906, 0.2818]]}}, "notes_on_the_results": {"notes": ["Through its 6 O, Na shares a face with 1 Y, edges with 3 Y, and corners with 3 Y and 6 Bi. Through its 6 O, Y1 shares a face with 1 Na, edges with 3 Bi, and corners with 3 Na and 6 Y (Y–O–Y 126 to 135°). Through its 6 O, Y2 shares a face with 1 Bi, edges with 3 Na, and corners with 6 Y (Y–O–Y 126 to 135°) and 3 Bi. Through its 6 O, Bi shares a face with 1 Y, edges with 3 Y, and corners with 6 Na and 3 Y.", "No moments survive from a start with parallel spins.", "The band gap is indirect, from the zone-boundary point k = (0.5, 0, 0.5) to Γ. The least direct gap lies at Γ. Here k is in the reciprocal axes of the conventional cell."]}, "run_times": {"relaxation_and_ground_state": ["The learned potential PET-MAD, first guess at the structure, which DFT may not use (10 atoms): 12 s on 4 vCPUs (Intel Xeon).", "r²SCAN single point, 3 runs (10 atoms): from 7 s (50 k-points) to 20 s (320 k-points) on 4 vCPUs (Intel Xeon), summing to 41 s.", "r²SCAN relaxation (10 atoms, 4×4×4 k-mesh, 5 steps): 15 s on 4 vCPUs (Intel Xeon).", "r²SCAN single point with band energies, 2 runs (10 atoms, 4×4×4 k-mesh): 23 s (bands at 55 k-points) and 26 s (bands at 81 k-points) on 4 vCPUs (Intel Xeon).", "r²SCAN+SOC single point with band energies (10 atoms, 50 k-points, bands at 10 k-points): 21 s on 4 vCPUs (Intel Xeon).", "Together these used 9.2 vCPU-minutes."]}}